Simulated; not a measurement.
{"series": "On chlorides, heavier halides and chlorinated surfaces, a metal atom takes 2 HCOO in exchange for the surface's halide", "what_changes": "the surface", "about": "These values are gathered from the members' own records, and the series may have further members that aren't given here. A pair of members is compared in the methods that have both. The methods disagree on it if two put it in opposite orders, each by more than any stated margin, and it's otherwise too close to tell if one is within that margin. Signs are counted likewise. A percentage is null where the mean size is within the margin. Agreement between methods doesn't show that they're right.", "quantities": [{"quantity": "the energy to take up the last ligand from its acid, in eV", "methods_and_checks": ["A model of a step in thermal atomic layer etching. Materials and reagents are varied systematically, so this pair needn't be a known or workable etch. Each value is the energy of its equation's right side less the left, so a large positive one is a very unfavourable step. What isn't in square brackets is a gas. Each gas is the one written molecule, though some would condense or form dimers, as those of Al and Ga do strongly. Plane-wave PAW DFT, with no zero-point terms. Learned potentials proposed the structures, r²SCAN+rVV10 converged them, and any other method is a single point on those. RPBE has no dispersion term, so can put a state that dispersion binds, as it does a large adsorbed molecule, far too high. This sort missed our check against the temperatures at which chlorosilanes and TiCl₄ begin to etch fluoride powders, which tests only an order. Over 17 cases, the energy of an atom's whole removal from one flat face in r²SCAN+rVV10 put 28 of 38 like pairs (74%) in the measured order, where the mark was 75% and chance gives 50%. Those cases rest on seven slabs, and no other ligand or sort of surface was tested. With two or more ligands on the atom, one search alone can miss a far lower form. "], "members": [{"member": "CoCl₂(10-14)", "note": "[Co with 1 HCOO] + HCOOH → [Co with 2 HCOO] + HCl. With 2 HCOO, a form with a ligand on a neighbouring atom may lie lower. HSE06-D3(BJ) is less sure here.", "r²SCAN+rVV10": 0.32, "HSE06-D3(BJ)": 0.44, "rev-vdW-DF2": 0.45, "RPBE": 0.62, "ωB97M-V": 0.28}, {"member": "CoCl₂(10-14) with one added CoCl₂ unit", "note": "[Co with 1 HCOO] + HCOOH → [Co with 2 HCOO] + HCl. It starts from a rebuilt surface, 0.15 eV below the prepared one in r²SCAN+rVV10, in which the Co atom has moved 2.9 Å and has 4 Cl as neighbours. With 1 HCOO, the Co atom has moved 3.4 Å from its place in the rebuilt surface. With 2 HCOO, the Co atom has moved 3.2 Å from its place in the rebuilt surface. HSE06-D3(BJ), RPBE and rev-vdW-DF2 are less sure here.", "r²SCAN+rVV10": -0.19, "HSE06-D3(BJ)": -0.04, "rev-vdW-DF2": 0.04, "RPBE": 0.35}, {"member": "CuCl₂(001)", "note": "[Cu with 1 HCOO] + HCOOH → [Cu with 2 HCOO] + HCl. By a learned potential, the surface with 2 HCOO on its Cu atom and 2 Cl fewer is metastable by about 2.3 eV. RPBE and rev-vdW-DF2 are less sure here.", "r²SCAN+rVV10": 0.45, "HSE06-D3(BJ)": 0.61, "rev-vdW-DF2": 0.61, "RPBE": 0.93}, {"member": "GaN(0001), with three Cl for every four top Ga atoms", "note": "[Ga with 1 HCOO] + HCOOH → [Ga with 2 HCOO] + HCl. With 1 HCOO, 1 of the surface's own Cl has gone to a new site, and that state's energy includes this, on which the methods can differ much. With 2 HCOO, a ligand is mainly bonded to a neighbouring Ga atom. By a learned potential, the surface with 2 HCOO on its Ga atom and 2 Cl fewer is metastable by about 2.2 eV. Its own record lists a doubt.", "r²SCAN+rVV10": 1.63, "HSE06-D3(BJ)": 1.76, "rev-vdW-DF2": 1.44, "RPBE": 1.42, "ωB97M-V": 1.67}, {"member": "LaCl₃(10-10)", "note": "[La with 1 HCOO] + HCOOH → [La with 2 HCOO] + HCl.", "r²SCAN+rVV10": -0.08, "HSE06-D3(BJ)": 0.04, "rev-vdW-DF2": -0.06, "RPBE": 0.15, "ωB97M-V": -0.11}, {"member": "MgCl₂(10-14)", "note": "[Mg with 1 HCOO] + HCOOH → [Mg with 2 HCOO] + HCl.", "r²SCAN+rVV10": -0.2, "HSE06-D3(BJ)": -0.08, "rev-vdW-DF2": -0.15, "RPBE": 0.15, "ωB97M-V": -0.2}, {"member": "MnCl₂(10-14)", "note": "[Mn with 1 HCOO] + HCOOH → [Mn with 2 HCOO] + HCl.", "r²SCAN+rVV10": 0.11, "HSE06-D3(BJ)": 0.23, "rev-vdW-DF2": 0.17, "RPBE": 0.46, "ωB97M-V": 0.11}, {"member": "NiCl₂(10-14)", "note": "[Ni with 1 HCOO] + HCOOH → [Ni with 2 HCOO] + HCl. With 2 HCOO, a form with a ligand on a neighbouring atom may lie lower.", "r²SCAN+rVV10": 0.3, "HSE06-D3(BJ)": 0.46, "rev-vdW-DF2": 0.48, "RPBE": 0.83, "ωB97M-V": 0.3}, {"member": "chlorinated monoclinic HfO₂(-111), with 9.2 Cl per nm²", "note": "[Hf with 1 HCOO] + HCOOH → [Hf with 2 HCOO] + HCl. It starts from a rebuilt surface, 0.76 eV below the prepared one in r²SCAN+rVV10, in which the Hf atom has already come out onto the surface, 3.2 Å from its site, and has 5 Cl and 1 O as neighbours. Some O and Cl have also changed sites. With 1 HCOO, 1 of the surface's own O has changed site. That state's energy includes this, on which the methods can differ much. With 1 HCOO, the Hf atom has moved 3.9 Å from its place in the rebuilt surface. With 2 HCOO, 1 of the surface's own O has changed site. That state's energy includes this, on which the methods can differ much. With 2 HCOO, the Hf atom has moved 4.1 Å from its place in the rebuilt surface. Its own record lists a doubt.", "r²SCAN+rVV10": -0.67, "HSE06-D3(BJ)": -0.53, "rev-vdW-DF2": -0.57, "RPBE": -0.37, "ωB97M-V": -0.66}, {"member": "δ-ZnCl₂(100)", "note": "[Zn with 1 HCOO] + HCOOH → [Zn with 2 HCOO] + HCl.", "r²SCAN+rVV10": 0.24, "HSE06-D3(BJ)": 0.38, "rev-vdW-DF2": 0.3, "RPBE": 0.51, "ωB97M-V": 0.24}], "agreement": {"margin": 0.03, "all methods but RPBE": {"on_each_member's_sign": {"agree": 8, "disagree": 2}, "on_each_pair's_order": {"agree": 42, "disagree": 1, "too_close_to_tell": 2}}, "all methods": {"on_each_member's_sign": {"agree": 7, "disagree": 3}, "on_each_pair's_order": {"agree": 41, "disagree": 1, "too_close_to_tell": 3}}, "HSE06-D3(BJ) against r²SCAN+rVV10": {"on_each_member's_sign": {"agree": 9, "disagree": 1}, "on_each_pair's_order": {"agree": 43, "disagree": 0, "too_close_to_tell": 2}, "mean_difference": 0.136, "mean_absolute_difference_as_percent_of_the_mean_size": 32.5, "mean_absolute_difference_in_changes_between_members_as_percent_of_their_mean_size": 3.0}, "rev-vdW-DF2 against r²SCAN+rVV10": {"on_each_member's_sign": {"agree": 9, "disagree": 1}, "on_each_pair's_order": {"agree": 42, "disagree": 1, "too_close_to_tell": 2}, "mean_difference": 0.08, "mean_absolute_difference_as_percent_of_the_mean_size": 28.2, "mean_absolute_difference_in_changes_between_members_as_percent_of_their_mean_size": 19.6}, "ωB97M-V against r²SCAN+rVV10": {"on_each_member's_sign": {"agree": 8, "disagree": 0}, "on_each_pair's_order": {"agree": 27, "disagree": 0, "too_close_to_tell": 1}, "mean_difference": -0.0025, "mean_absolute_difference_as_percent_of_the_mean_size": 3.4, "mean_absolute_difference_in_changes_between_members_as_percent_of_their_mean_size": 3.8}, "RPBE against r²SCAN+rVV10": {"on_each_member's_sign": {"agree": 7, "disagree": 3}, "on_each_pair's_order": {"agree": 41, "disagree": 1, "too_close_to_tell": 3}, "mean_difference": 0.314, "mean_absolute_difference_as_percent_of_the_mean_size": 85.0, "mean_absolute_difference_in_changes_between_members_as_percent_of_their_mean_size": 34.7}}}, {"quantity": "the energy for the atom to leave with its ligands, in eV", "methods_and_checks": ["A model of a step in thermal atomic layer etching. Materials and reagents are varied systematically, so this pair needn't be a known or workable etch. Each value is the energy of its equation's right side less the left, so a large positive one is a very unfavourable step. What isn't in square brackets is a gas. Each gas is the one written molecule, though some would condense or form dimers, as those of Al and Ga do strongly. Plane-wave PAW DFT, with no zero-point terms. Learned potentials proposed the structures, r²SCAN+rVV10 converged them, and any other method is a single point on those. RPBE has no dispersion term, so can put a state that dispersion binds, as it does a large adsorbed molecule, far too high. This sort missed our check against the temperatures at which chlorosilanes and TiCl₄ begin to etch fluoride powders, which tests only an order. Over 17 cases, the energy of an atom's whole removal from one flat face in r²SCAN+rVV10 put 28 of 38 like pairs (74%) in the measured order, where the mark was 75% and chance gives 50%. Those cases rest on seven slabs, and no other ligand or sort of surface was tested. With two or more ligands on the atom, one search alone can miss a far lower form. "], "members": [{"member": "CoCl₂(10-14)", "note": "[Co with 2 HCOO] → [vacancy] + Co(HCOO)₂. With 2 HCOO, a form with a ligand on a neighbouring atom may lie lower. HSE06-D3(BJ) and RPBE are less sure here.", "r²SCAN+rVV10": 2.75, "HSE06-D3(BJ)": 2.69, "rev-vdW-DF2": 2.0, "RPBE": 0.43, "ωB97M-V": 2.93}, {"member": "CoCl₂(10-14) with one added CoCl₂ unit", "note": "[Co with 2 HCOO] → [vacancy] + Co(HCOO)₂. It starts from a rebuilt surface, 0.15 eV below the prepared one in r²SCAN+rVV10, in which the Co atom has moved 2.9 Å and has 4 Cl as neighbours. With 2 HCOO, the Co atom has moved 3.2 Å from its place in the rebuilt surface. HSE06-D3(BJ), RPBE and rev-vdW-DF2 are less sure here.", "r²SCAN+rVV10": 2.16, "HSE06-D3(BJ)": 1.96, "rev-vdW-DF2": 1.89, "RPBE": 0.6, "ωB97M-V": 2.1}, {"member": "CuCl₂(001)", "note": "[Cu with 2 HCOO] → [vacancy] + Cu(HCOO)₂. By a learned potential, the surface with 2 HCOO on its Cu atom and 2 Cl fewer is metastable by about 2.3 eV. HSE06-D3(BJ), RPBE and rev-vdW-DF2 are less sure here.", "r²SCAN+rVV10": 2.63, "HSE06-D3(BJ)": 2.59, "rev-vdW-DF2": 1.98, "RPBE": 0.15}, {"member": "LaCl₃(10-10)", "note": "[La with 2 HCOO] → [vacancy] + LaCl(HCOO)₂.", "r²SCAN+rVV10": 5.0, "HSE06-D3(BJ)": 5.08, "rev-vdW-DF2": 4.51, "RPBE": 2.1, "ωB97M-V": 5.45}, {"member": "MgCl₂(10-14)", "note": "[Mg with 2 HCOO] → [vacancy] + Mg(HCOO)₂.", "r²SCAN+rVV10": 3.28, "HSE06-D3(BJ)": 3.25, "rev-vdW-DF2": 2.9, "RPBE": 1.43, "ωB97M-V": 3.34}, {"member": "MnCl₂(10-14)", "note": "[Mn with 2 HCOO] → [vacancy] + Mn(HCOO)₂.", "r²SCAN+rVV10": 2.95, "HSE06-D3(BJ)": 2.98, "rev-vdW-DF2": 2.4, "RPBE": 0.79, "ωB97M-V": 3.13}, {"member": "NiCl₂(10-14)", "note": "[Ni with 2 HCOO] → [vacancy] + Ni(HCOO)₂. With 2 HCOO, a form with a ligand on a neighbouring atom may lie lower. In r²SCAN+rVV10 another spin of Ni(HCOO)₂ lies within 0.3 eV, which the other methods didn't calculate and may prefer.", "r²SCAN+rVV10": 3.09, "HSE06-D3(BJ)": 2.78, "rev-vdW-DF2": 2.45, "RPBE": 0.74, "ωB97M-V": 3.12}, {"member": "chlorinated monoclinic HfO₂(-111), with 9.2 Cl per nm²", "note": "[Hf with 2 HCOO] → [vacancy] + HfCl₂(HCOO)₂. It starts from a rebuilt surface, 0.76 eV below the prepared one in r²SCAN+rVV10, in which the Hf atom has already come out onto the surface, 3.2 Å from its site, and has 5 Cl and 1 O as neighbours. Some O and Cl have also changed sites. With 2 HCOO, 1 of the surface's own O has changed site. That state's energy includes this, on which the methods can differ much. With 2 HCOO, the Hf atom has moved 4.1 Å from its place in the rebuilt surface. Around the vacancy, 1 of the surface's own O has changed site. That state's energy includes this, on which the methods can differ much. Its own record lists a doubt.", "r²SCAN+rVV10": 3.59, "HSE06-D3(BJ)": 3.76, "rev-vdW-DF2": 3.07, "RPBE": 0.8, "ωB97M-V": 3.81}, {"member": "δ-ZnCl₂(100)", "note": "[Zn with 2 HCOO] → [vacancy] + Zn(HCOO)₂. In r²SCAN+rVV10 the vacancy can heal by 0.8 eV.", "r²SCAN+rVV10": 2.98, "HSE06-D3(BJ)": 2.91, "rev-vdW-DF2": 2.58, "RPBE": 1.28, "ωB97M-V": 2.93}], "agreement": {"margin": 0.03, "all methods but RPBE": {"on_each_member's_sign": {"agree": 9, "disagree": 0}, "on_each_pair's_order": {"agree": 31, "disagree": 3, "too_close_to_tell": 2}}, "all methods": {"on_each_member's_sign": {"agree": 9, "disagree": 0}, "on_each_pair's_order": {"agree": 26, "disagree": 7, "too_close_to_tell": 3}}, "HSE06-D3(BJ) against r²SCAN+rVV10": {"on_each_member's_sign": {"agree": 9, "disagree": 0}, "on_each_pair's_order": {"agree": 33, "disagree": 2, "too_close_to_tell": 1}, "mean_difference": -0.0478, "mean_absolute_difference_as_percent_of_the_mean_size": 3.5, "mean_absolute_difference_in_changes_between_members_as_percent_of_their_mean_size": 19.4}, "rev-vdW-DF2 against r²SCAN+rVV10": {"on_each_member's_sign": {"agree": 9, "disagree": 0}, "on_each_pair's_order": {"agree": 33, "disagree": 1, "too_close_to_tell": 2}, "mean_difference": -0.517, "mean_absolute_difference_as_percent_of_the_mean_size": 16.4, "mean_absolute_difference_in_changes_between_members_as_percent_of_their_mean_size": 21.2}, "ωB97M-V against r²SCAN+rVV10": {"on_each_member's_sign": {"agree": 8, "disagree": 0}, "on_each_pair's_order": {"agree": 25, "disagree": 0, "too_close_to_tell": 3}, "mean_difference": 0.126, "mean_absolute_difference_as_percent_of_the_mean_size": 4.8, "mean_absolute_difference_in_changes_between_members_as_percent_of_their_mean_size": 21.8}, "RPBE against r²SCAN+rVV10": {"on_each_member's_sign": {"agree": 9, "disagree": 0}, "on_each_pair's_order": {"agree": 28, "disagree": 6, "too_close_to_tell": 2}, "mean_difference": -2.23, "mean_absolute_difference_as_percent_of_the_mean_size": 70.7, "mean_absolute_difference_in_changes_between_members_as_percent_of_their_mean_size": 65.3}}}, {"quantity": "the energy of the whole removal from this site, in eV", "methods_and_checks": ["A model of a step in thermal atomic layer etching. Materials and reagents are varied systematically, so this pair needn't be a known or workable etch. Each value is the energy of its equation's right side less the left, so a large positive one is a very unfavourable step. What isn't in square brackets is a gas. Each gas is the one written molecule, though some would condense or form dimers, as those of Al and Ga do strongly. Plane-wave PAW DFT, with no zero-point terms. Learned potentials proposed the structures, r²SCAN+rVV10 converged them, and any other method is a single point on those. RPBE has no dispersion term, so can put a state that dispersion binds, as it does a large adsorbed molecule, far too high. This sort missed our check against the temperatures at which chlorosilanes and TiCl₄ begin to etch fluoride powders, which tests only an order. Over 17 cases, the energy of an atom's whole removal from one flat face in r²SCAN+rVV10 put 28 of 38 like pairs (74%) in the measured order, where the mark was 75% and chance gives 50%. Those cases rest on seven slabs, and no other ligand or sort of surface was tested. With two or more ligands on the atom, one search alone can miss a far lower form. "], "members": [{"member": "CoCl₂(10-14)", "note": "[surface] + 2 HCOOH → [vacancy] + Co(HCOO)₂ + 2 HCl. HSE06-D3(BJ) and RPBE are less sure here.", "r²SCAN+rVV10": 3.21, "HSE06-D3(BJ)": 3.44, "rev-vdW-DF2": 2.67, "RPBE": 1.6, "ωB97M-V": 3.4}, {"member": "CoCl₂(10-14) with one added CoCl₂ unit", "note": "[surface] + 2 HCOOH → [vacancy] + Co(HCOO)₂ + 2 HCl. It starts from a rebuilt surface, 0.15 eV below the prepared one in r²SCAN+rVV10, in which the Co atom has moved 2.9 Å and has 4 Cl as neighbours. HSE06-D3(BJ), RPBE and rev-vdW-DF2 are less sure here.", "r²SCAN+rVV10": 1.93, "HSE06-D3(BJ)": 1.79, "rev-vdW-DF2": 1.99, "RPBE": 1.09, "ωB97M-V": 1.62}, {"member": "CuCl₂(001)", "note": "[surface] + 2 HCOOH → [vacancy] + Cu(HCOO)₂ + 2 HCl. HSE06-D3(BJ), RPBE and rev-vdW-DF2 are less sure here.", "r²SCAN+rVV10": 3.72, "HSE06-D3(BJ)": 3.94, "rev-vdW-DF2": 3.21, "RPBE": 1.84}, {"member": "LaCl₃(10-10)", "note": "[surface] + 2 HCOOH → [vacancy] + LaCl(HCOO)₂ + 2 HCl.", "r²SCAN+rVV10": 4.58, "HSE06-D3(BJ)": 4.84, "rev-vdW-DF2": 4.14, "RPBE": 2.08, "ωB97M-V": 5.01}, {"member": "MgCl₂(10-14)", "note": "[surface] + 2 HCOOH → [vacancy] + Mg(HCOO)₂ + 2 HCl.", "r²SCAN+rVV10": 2.91, "HSE06-D3(BJ)": 3.11, "rev-vdW-DF2": 2.62, "RPBE": 1.71, "ωB97M-V": 2.96}, {"member": "MnCl₂(10-14)", "note": "[surface] + 2 HCOOH → [vacancy] + Mn(HCOO)₂ + 2 HCl.", "r²SCAN+rVV10": 3.17, "HSE06-D3(BJ)": 3.46, "rev-vdW-DF2": 2.74, "RPBE": 1.7, "ωB97M-V": 3.38}, {"member": "NiCl₂(10-14)", "note": "[surface] + 2 HCOOH → [vacancy] + Ni(HCOO)₂ + 2 HCl. In r²SCAN+rVV10 another spin of Ni(HCOO)₂ lies within 0.3 eV, which the other methods didn't calculate and may prefer.", "r²SCAN+rVV10": 3.76, "HSE06-D3(BJ)": 3.75, "rev-vdW-DF2": 3.42, "RPBE": 2.2, "ωB97M-V": 3.78}, {"member": "chlorinated monoclinic HfO₂(-111), with 9.2 Cl per nm²", "note": "[surface] + 2 HCOOH → [vacancy] + HfCl₂(HCOO)₂ + 2 HCl. It starts from a rebuilt surface, 0.76 eV below the prepared one in r²SCAN+rVV10, in which the Hf atom has already come out onto the surface, 3.2 Å from its site, and has 5 Cl and 1 O as neighbours. Some O and Cl have also changed sites. Around the vacancy, 1 of the surface's own O has changed site. That state's energy includes this, on which the methods can differ much. Its own record lists a doubt.", "r²SCAN+rVV10": 2.26, "HSE06-D3(BJ)": 2.7, "rev-vdW-DF2": 1.96, "ωB97M-V": 2.43}, {"member": "δ-ZnCl₂(100)", "note": "[surface] + 2 HCOOH → [vacancy] + Zn(HCOO)₂ + 2 HCl. In r²SCAN+rVV10 the vacancy can heal by 0.8 eV.", "r²SCAN+rVV10": 3.38, "HSE06-D3(BJ)": 3.56, "rev-vdW-DF2": 3.09, "RPBE": 2.22, "ωB97M-V": 3.36}]}, {"quantity": "the energy of the whole removal from the bulk crystal, in eV", "methods_and_checks": ["A model of a step in thermal atomic layer etching. Materials and reagents are varied systematically, so this pair needn't be a known or workable etch. Each value is the energy of its equation's right side less the left, so a large positive one is a very unfavourable step. What isn't in square brackets is a gas. Each gas is the one written molecule, though some would condense or form dimers, as those of Al and Ga do strongly. Plane-wave PAW DFT, with no zero-point terms. Learned potentials proposed the structures, r²SCAN+rVV10 converged them, and any other method is a single point on those. RPBE has no dispersion term, so can put a state that dispersion binds, as it does a large adsorbed molecule, far too high. This sort missed our check against the temperatures at which chlorosilanes and TiCl₄ begin to etch fluoride powders, which tests only an order. Over 17 cases, the energy of an atom's whole removal from one flat face in r²SCAN+rVV10 put 28 of 38 like pairs (74%) in the measured order, where the mark was 75% and chance gives 50%. Those cases rest on seven slabs, and no other ligand or sort of surface was tested. With two or more ligands on the atom, one search alone can miss a far lower form. "], "members": [{"member": "CoCl₂(10-14)", "note": "[Co's share of the crystal] + 2 HCOOH → Co(HCOO)₂ + 2 HCl. It doesn't depend on the face. RPBE is less sure here.", "r²SCAN+rVV10": 2.67, "HSE06-D3(BJ)": 2.76, "rev-vdW-DF2": 2.44, "RPBE": 1.49, "ωB97M-V": 2.67}, {"member": "CoCl₂(10-14) with one added CoCl₂ unit", "note": "[Co's share of the crystal] + 2 HCOOH → Co(HCOO)₂ + 2 HCl. It doesn't depend on the face. RPBE is less sure here.", "r²SCAN+rVV10": 2.67, "HSE06-D3(BJ)": 2.76, "rev-vdW-DF2": 2.44, "RPBE": 1.49, "ωB97M-V": 2.67}, {"member": "CuCl₂(001)", "note": "[Cu's share of the crystal] + 2 HCOOH → Cu(HCOO)₂ + 2 HCl. It doesn't depend on the face.", "r²SCAN+rVV10": 2.16, "HSE06-D3(BJ)": 2.34, "rev-vdW-DF2": 1.98, "RPBE": 1.12}, {"member": "LaCl₃(10-10)", "note": "[La's share of the crystal] + 2 HCOOH → LaCl(HCOO)₂ + 2 HCl. It doesn't depend on the face.", "r²SCAN+rVV10": 3.14, "HSE06-D3(BJ)": 3.39, "rev-vdW-DF2": 2.82, "RPBE": 1.37, "ωB97M-V": 3.37}, {"member": "MgCl₂(10-14)", "note": "[Mg's share of the crystal] + 2 HCOOH → Mg(HCOO)₂ + 2 HCl. It doesn't depend on the face.", "r²SCAN+rVV10": 2.23, "HSE06-D3(BJ)": 2.41, "rev-vdW-DF2": 1.97, "RPBE": 1.25, "ωB97M-V": 2.27}, {"member": "MnCl₂(10-14)", "note": "[Mn's share of the crystal] + 2 HCOOH → Mn(HCOO)₂ + 2 HCl. It doesn't depend on the face.", "r²SCAN+rVV10": 2.66, "HSE06-D3(BJ)": 2.86, "rev-vdW-DF2": 2.33, "RPBE": 1.49, "ωB97M-V": 2.76}, {"member": "NiCl₂(10-14)", "note": "[Ni's share of the crystal] + 2 HCOOH → Ni(HCOO)₂ + 2 HCl. In r²SCAN+rVV10 another spin of Ni(HCOO)₂ lies within 0.3 eV, which the other methods didn't calculate and may prefer. It doesn't depend on the face.", "r²SCAN+rVV10": 2.95, "HSE06-D3(BJ)": 3.01, "rev-vdW-DF2": 2.71, "RPBE": 1.7, "ωB97M-V": 2.94}, {"member": "δ-ZnCl₂(100)", "note": "[Zn's share of the crystal] + 2 HCOOH → Zn(HCOO)₂ + 2 HCl. It doesn't depend on the face.", "r²SCAN+rVV10": 2.41, "HSE06-D3(BJ)": 2.56, "rev-vdW-DF2": 2.17, "RPBE": 1.49, "ωB97M-V": 2.41}], "agreement": {"margin": 0.03, "all methods but RPBE": {"on_each_member's_sign": {"agree": 8, "disagree": 0}, "on_each_pair's_order": {"agree": 24, "disagree": 2, "too_close_to_tell": 2}}, "all methods": {"on_each_member's_sign": {"agree": 8, "disagree": 0}, "on_each_pair's_order": {"agree": 16, "disagree": 7, "too_close_to_tell": 5}}, "HSE06-D3(BJ) against r²SCAN+rVV10": {"on_each_member's_sign": {"agree": 8, "disagree": 0}, "on_each_pair's_order": {"agree": 25, "disagree": 0, "too_close_to_tell": 3}, "mean_difference": 0.15, "mean_absolute_difference_as_percent_of_the_mean_size": 5.7, "mean_absolute_difference_in_changes_between_members_as_percent_of_their_mean_size": 19.4}, "rev-vdW-DF2 against r²SCAN+rVV10": {"on_each_member's_sign": {"agree": 8, "disagree": 0}, "on_each_pair's_order": {"agree": 24, "disagree": 0, "too_close_to_tell": 4}, "mean_difference": -0.254, "mean_absolute_difference_as_percent_of_the_mean_size": 9.7, "mean_absolute_difference_in_changes_between_members_as_percent_of_their_mean_size": 14.1}, "ωB97M-V against r²SCAN+rVV10": {"on_each_member's_sign": {"agree": 7, "disagree": 0}, "on_each_pair's_order": {"agree": 18, "disagree": 0, "too_close_to_tell": 3}, "mean_difference": 0.0514, "mean_absolute_difference_as_percent_of_the_mean_size": 2.0, "mean_absolute_difference_in_changes_between_members_as_percent_of_their_mean_size": 25.1}, "RPBE against r²SCAN+rVV10": {"on_each_member's_sign": {"agree": 8, "disagree": 0}, "on_each_pair's_order": {"agree": 17, "disagree": 5, "too_close_to_tell": 6}, "mean_difference": -1.19, "mean_absolute_difference_as_percent_of_the_mean_size": 45.4, "mean_absolute_difference_in_changes_between_members_as_percent_of_their_mean_size": 68.7}}}]}